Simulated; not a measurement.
{"formula": "Cr3B7O13Cl", "space_group": "F-43c", "property": "a calculation that gave no result", "of": {"calculation": "magnetocrystalline anisotropy", "settings": {"functional": "r2SCAN", "self-consistent": false}}, "method": {"name": "magnetocrystalline anisotropy, for the crystal as relaxed in r²SCAN+U (U = 1 eV on Cr)", "program": "dft"}, "notes": ["The remaining notes are on the crystal's structure and ground state.", "In our tests on oxides, the gap in r²SCAN with a U missed measured ones by 0.5 eV on average, and was about as often too wide as too narrow.", "r²SCAN+U can choose the wrong magnetic order, or give one to a crystal that really has none."], "caution": "The crystal's structure or ground state is in some doubt; see the notes after the results.", "structure": {"cell": {"a": 12.114}, "sites": [["Cr", "24c", 0, 0.25, 0.25], ["B", "24d", 0.25, 0, 0], ["B", "32e", 0.08, 0.08, 0.08], ["O", "8a", 0, 0, 0], ["O", "96h", 0.0189, 0.0966, 0.1797], ["Cl", "8b", 0.25, 0.25, 0.25]], "relaxed_in": "r²SCAN+U (U = 1 eV on Cr)", "starting_structure": "a measured one from the Crystallography Open Database"}, "ground_state": {"method": "r²SCAN+U", "program": "dft", "energy_above_hull_meV_per_atom": 0, "magnetic_order": "antiferromagnetic"}, "notes_on_the_results": {"notes": ["The anisotropy is not settled, since the spins' response to spin–orbit coupling comes out unstable. An unstable response may be the method's fault, or the calculated collinear order may be no minimum.", "The remaining notes are on the crystal's structure and ground state.", "The lowest calculated mixture of competing phases rests on the fitted energy of Cr, with which that metal's compounds are usually off by 0.1 eV for each of its atoms, and seldom by over 0.3. Alloys and other metal-rich compounds of Cr are left out in r²SCAN+U, and one of them might lower the mixture."]}, "run_times": {"this_calculation": ["r²SCAN single point with force-theorem magnetic anisotropy, stopped by an error, 3 runs (48 atoms, 3×3×3 k-mesh, spin-polarised): 80 s to 2.2 min each on 16 vCPUs (AMD EPYC), summing to 5.0 min."]}}